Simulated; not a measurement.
{"formula": "ZnAlAsS", "space_group": "R3m", "property": "lattice thermal conductivity", "of": {"temperature_K": 300}, "method": {"name": "the phonons' Boltzmann equation with three-phonon, four-phonon and isotope scattering, and wave-like tunnelling between branches, on forces from r²SCAN", "program": "The DFT code, phono3py 4.13 and FourPhonon 1.3, with our own scripts for the force constants", "known_error": "In our test of r²SCAN near 300 K on 44 crystals that are bonded in three dimensions, it lay typically 13% above single crystals' measured values and 50% above polycrystals', and one in ten was off by a factor of 2."}, "notes": ["The crystal is taken as perfectly ordered, and any mixing of its elements on one kind of site, as in a solid solution, would usually lower the conductivity, and greatly if their masses differ widely.", "The conductivity is a mean over directions, for the perfect lattice as it is at 0 K, whether or not that survives to this temperature.", "The force constants were fitted to the forces in 150 randomly displaced supercells, with Born charges found by perturbation theory with r²SCAN.", "The strongest bonds set the cubic forces' share, which says little of a loosely held atom.", "The carriers' medians are weighted by the heat that each mode carries, and that of the free path needn't be the product of the other two. These medians follow whichever modes still carry the heat, so more scattering can raise them.", "Branches are counted from the lowest at each wavevector.", "The phonons' mesh has 3,249 wavevectors, and a listed mode's share of the heat is that of all its equivalent wavevectors together. The modes nearest Γ also stand for the longer waves that the mesh misses, so their shares, and those of the lowest frequencies, depend on the mesh.", "Tunnelling between branches is in the conductivity, and is left out of the shares of the heat and of the medians.", "The grains' walls are taken to scatter every phonon. The values by axis within one grain have the bulk crystal's tunnelling.", "Wavevectors q are in the reciprocal axes of the conventional cell.", "The remaining notes are on the crystal's structure and ground state.", "The gap in r²SCAN is typically 20 to 30% too narrow, by our tests."], "structure": {"cell": {"a": 3.932, "c": 19.068}, "sites": [["Zn", "3a", 0, 0, 0], ["Al", "3a", 0, 0, 0.4972], ["As", "3a", 0, 0, 0.8733], ["S", "3a", 0, 0, 0.3762]], "relaxed_in": "r²SCAN", "starting_structure": "a calculated one from the Alexandria database"}, "values": {"conductivity_W_per_m_K": 18, "isotopically_pure_conductivity_W_per_m_K": 18, "conductivity_in_100_nm_grains_W_per_m_K": 7.6, "conductivity_by_axis_within_one_100_nm_grain_W_per_m_K": {"a": 8.1, "b": 8.1, "c": 6.7}, "frequency_below_which_heat_is_carried_in_100_nm_grains_cm-1": {"50%": 78, "90%": 141}, "percent_of_heat_by_the_lowest_three_branches_in_100_nm_grains": 68, "lattice_thermal_diffusivity_mm2_per_s": 10, "isochoric_heat_capacity_MJ_per_m3_K": 1.73, "heat_carriers": {"median_free_path_nm": 180, "median_speed_km_per_s": 2.9, "median_lifetime_ps": 58, "percent_of_heat_capacity_that_carries_half_the_heat": 1.1}, "frequency_below_which_heat_is_carried_cm-1": {"50%": 54, "90%": 114}, "percent_of_heat_by_frequency_cm-1": {"0 to 20": 16, "20 to 40": 16, "40 to 60": 28, "60 to 80": 16, "80 to 100": 8, "100 to 120": 8, "120 to 140": 3, "over 140": 5}, "percent_of_heat_by_branch": {"1": 36, "2": 28, "3": 20, "4": 6, "5": 8, "6": 1, "7 to 12": 2}, "modes_that_carry_the_most_heat": [{"branch": 2, "at": "q = (1/19, 0, 0)", "equivalent_wavevectors": 6, "frequency_cm-1": 17, "speed_km_per_s": 3.3, "lifetime_ps": 570, "percent_of_heat": 5.4}, {"branch": 1, "at": "q = (1/19, 0, 0)", "equivalent_wavevectors": 6, "frequency_cm-1": 15, "speed_km_per_s": 3.1, "lifetime_ps": 620, "percent_of_heat": 5.1}, {"branch": 1, "at": "q = (0, 1/19, 1/3)", "equivalent_wavevectors": 6, "frequency_cm-1": 20, "speed_km_per_s": 2.5, "lifetime_ps": 490, "percent_of_heat": 2.6}, {"branch": 3, "at": "q = (1/19, 0, 0)", "equivalent_wavevectors": 6, "frequency_cm-1": 31, "speed_km_per_s": 5.9, "lifetime_ps": 80, "percent_of_heat": 2.4}, {"branch": 1, "at": "q = (1/19, 0, 1/3)", "equivalent_wavevectors": 6, "frequency_cm-1": 26, "speed_km_per_s": 3.4, "lifetime_ps": 200, "percent_of_heat": 1.9}, {"branch": 3, "at": "q = (1/19, 0, 1/3)", "equivalent_wavevectors": 6, "frequency_cm-1": 42, "speed_km_per_s": 5.4, "lifetime_ps": 75, "percent_of_heat": 1.8}, {"branch": 1, "at": "q = (1/19, 1/19, 0)", "equivalent_wavevectors": 6, "frequency_cm-1": 23, "speed_km_per_s": 2.5, "lifetime_ps": 420, "percent_of_heat": 1.8}, {"branch": 3, "at": "q = (0, 1/19, 1/3)", "equivalent_wavevectors": 6, "frequency_cm-1": 45, "speed_km_per_s": 5.6, "lifetime_ps": 58, "percent_of_heat": 1.5}], "heat_capacity_weighted_anharmonic_linewidth_percent_of_frequency": 0.99, "cubic_forces_at_classical_thermal_displacements_percent_of_harmonic": 17, "four_phonon_percent_of_heat_carrying_phonons_scattering": 11, "tunnelling_percent_of_conductivity": 1}, "ground_state": {"method": "r²SCAN", "program": "dft", "energy_above_hull_meV_per_atom": 3, "magnetic_order": "none"}, "notes_on_the_results": {"notes": ["The conductivity is the same in every direction, to within 0.1%.", "The conductivity would be 14% higher without four-phonon scattering, and 1% lower in the relaxation-time approximation.", "Our own correction for the longest sound waves, which phono3py's mesh samples poorly, gives 11% of the conductivity.", "By the fitted force constants, the lowest optical mode at Γ is 74 cm⁻¹, moving the atoms mostly perpendicular to c, with 43% of its kinetic energy on Zn, 36% on As and 12% on Al; and the lowest mode of the waves that double the cell, at q = (0, 0, 3/2), is 58 cm⁻¹, moving the atoms mostly perpendicular to c, with 43% of its kinetic energy on Zn, 29% on As, 16% on S and 12% on Al.", "A separate calculation of its harmonic spectrum, by frozen waves, found no imaginary mode at its own wavevectors."]}, "run_times": {"this_property": ["Drawing of randomly displaced supercells: 1 s on 4 vCPUs (AMD EPYC).", "r²SCAN single point, 4 runs (32 atoms): from 11 s (18 k-points) to 31 s (24 k-points) on 16 vCPUs, summing to 67 s.", "r²SCAN single point, 150 runs: from 7 s (20 atoms, 15 k-points) to 80 s (28 atoms, 18 k-points) on 4 vCPUs, summing to 56 min.", "r²SCAN DFPT permittivity and Born charges with their ground state (4 atoms, 196 k-points, further k-points of its own for the field's response): 17 s on 4 vCPUs (AMD EPYC).", "phono3py and FourPhonon, phonon Boltzmann transport with three-phonon scattering and randomly sampled four-phonon processes, after a fit of force constants to given forces (4 atoms, 3,249 three-phonon q-points): 2.2 min on 16 vCPUs (AMD EPYC).", "Together these used 4.6 vCPU-hours."]}}